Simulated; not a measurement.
{"formula": "LaMg2Zn2Sn2", "space_group": "R-3m", "property": "relaxed structure and formation energy", "method": {"name": "r²SCAN", "program": "dft", "known_error": "On alloys and other crystals with few anions or none in our tests, it missed measured formation enthalpies by 0.05 eV per atom and volumes by 1.5% on average. Its competing phases and elements may have used any of our builds. Put on one zero, their energies agreed within 0.13 meV per atom in nine of ten, but about one magnetic run in fifty ended in another state."}, "notes": ["A learned potential took the relaxation's first steps, and DFT finished it. No distortion of lower symmetry was looked for, except any that an order of spins or orbitals brings, so the crystal may be unstable against one.", "The values with spin–orbit coupling rest on a further run, with no atom moved. All the others leave it out.", "The hull is built from a list of measured and predicted phases of these elements, in the same method. Most of those were relaxed by a learned potential and then loosely by DFT, which in a few left the potential's cell as it was.", "The states at the Fermi level are averaged over about 0.1 eV.", "Our list of phases has no other structure of this formula, so none was compared.", "r²SCAN puts grey tin, the reference for Sn, about 0.1 eV per atom too far below white tin, the metal (against the real difference in Mehl et al., arXiv:2010.07168). So a metal's formation energy can be about 0.1 eV too high for each Sn atom, as our fit to measured intermetallics also finds, with a wide scatter. That changes its energy above the hull only where elemental Sn is a competing phase."], "values": {"formation_energy_eV_per_atom": -0.337, "energy_above_hull_meV_per_atom": 119, "cohesive_energy_eV_per_atom": 2.74, "band_gap_eV": 0.0, "states_at_fermi_level_per_eV_per_atom": 0.26, "unenhanced_sommerfeld_coefficient_mJ_per_K2_per_mol_of_atoms": 0.61, "density_g_per_cm3": 5.76, "volume_Å3_per_atom": 22.87, "magnetic_order": "none", "formation_energy_with_spin_orbit_eV_per_atom": -0.337, "band_gap_with_spin_orbit_eV": 0.0, "states_at_fermi_level_with_spin_orbit_per_eV_per_atom": 0.26, "dimensions_of_bonding": 3, "is_polar": false, "nearest_neighbours_Å": {"Zn–Zn": 2.66, "Mg–Zn": 2.78, "Zn–Sn": 2.86, "La–Sn": 3.35}, "neighbours": {"La": "6 Sn at 3.35 Å and 2 Mg at 3.46 Å", "Mg": "3 Zn at 2.78 Å, 4 Sn (1 at 2.94 and 3 at 3.11 Å), 3 Mg at 3.07 Å and 1 La at 3.46 Å [3 more Zn at 3.40 Å]", "Zn": "1 Zn at 2.66 Å, 3 Mg at 2.78 Å and 3 Sn at 2.86 Å", "Sn": "3 Zn at 2.86 Å, 4 Mg (1 at 2.94 and 3 at 3.11 Å) and 3 La at 3.35 Å"}, "shortest_distances_of_other_pairs_Å": {"La–Zn": 3.94}, "lowest_mixture_of_other_formulas": [{"formula": "Mg2Sn", "space_group": "Fm-3m", "share_of_atoms": 0.429, "formation_energy_eV_per_atom": -0.26, "structure_is_from": "the Materials Project"}, {"formula": "LaZnSn", "space_group": "P6_3/mmc", "share_of_atoms": 0.376, "formation_energy_eV_per_atom": -0.77, "structure_is_from": "the Materials Project"}, {"formula": "LaZn13", "space_group": "Fm-3c", "share_of_atoms": 0.163, "formation_energy_eV_per_atom": -0.249, "structure_is_from": "the Materials Project"}, {"formula": "La2Zn3Sn6", "space_group": "Cmcm", "share_of_atoms": 0.032, "formation_energy_eV_per_atom": -0.445, "structure_is_by_analogy": true}], "energy_above_that_mixture_meV_per_atom": 119}, "structure": {"cell": {"a": 4.704, "c": 25.069}, "sites": [["La", "3a", 0, 0, 0], ["Mg", "6c", 0, 0, 0.1381], ["Zn", "6c", 0, 0, 0.447], ["Sn", "6c", 0, 0, 0.2553]], "relaxed_in": "r²SCAN", "before_relaxation": {"source": "a calculated one from the Alexandria database", "space_group": "R-3m", "cell": {"a": 4.77, "c": 24.847}, "sites": [["La", "3a", 0, 0, 0], ["Mg", "6c", 0, 0, 0.1378], ["Zn", "6c", 0, 0, 0.4453], ["Sn", "6c", 0, 0, 0.2567]]}}, "notes_on_the_results": {"notes": ["The formation energy is relative to double hcp La, hcp Mg, hcp Zn and grey Sn.", "No lower state came from starting with parallel or opposed spins."]}, "run_times": {"relaxation_and_ground_state": ["The learned potential PET-MAD, first guess at the structure, which DFT may not use (7 atoms): 11 s on 4 vCPUs (AMD EPYC).", "r²SCAN single point, 8 runs: from 9 s (7 atoms, 242 k-points, light settings) to 23 s (14 atoms, 121 k-points, spin-polarised, light settings) on 4 vCPUs (Intel Xeon), summing to 1.9 min.", "r²SCAN single point, 2 runs (14 atoms, 128 k-points, spin-polarised, light settings): 13 to 50 s each on 16 vCPUs (Intel Xeon).", "r²SCAN relaxation (7 atoms, 256 k-points, 5 steps): 22 s on 4 vCPUs (Intel Xeon).", "r²SCAN relaxation (7 atoms, 578 k-points, 4 steps): 11 s on 16 vCPUs (Intel Xeon).", "r²SCAN single point with band energies (7 atoms, 338 k-points, bands at 154 k-points): 31 s on 4 vCPUs (Intel Xeon).", "r²SCAN single point with density of states (7 atoms, 108 k-points, 864-point k-mesh for the density of states): 16 s on 4 vCPUs (Intel Xeon).", "r²SCAN+SOC single point with density of states (7 atoms, 108 k-points, 864-point k-mesh for the density of states): 8 s on 16 vCPUs (AMD EPYC).", "Together these used 35 vCPU-minutes."]}}